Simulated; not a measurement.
{"formula": "SrSb2O4", "space_group": "C2/m", "property": "lattice thermal conductivity", "of": {"temperature_K": 600}, "method": {"name": "the phonons' Boltzmann equation with three-phonon, four-phonon and isotope scattering, and wave-like tunnelling between branches, on forces from r²SCAN+rVV10", "program": "The DFT code, phono3py 4.13 and FourPhonon 1.3, with our own scripts for the force constants", "known_error": "In our test of r²SCAN+rVV10 near 300 K on 14 crystals of layers or chains, and none of molecules, it was typically a factor of 1.4 from the measured value, and mostly too high."}, "notes": ["The crystal is taken as perfectly ordered, and any mixing of its elements on one kind of site, as in a solid solution, would usually lower the conductivity, and greatly if their masses differ widely.", "The conductivity is a mean over directions, for the perfect lattice as it is at 0 K, whether or not that survives to this temperature.", "The force constants were fitted to the forces in 100 randomly displaced supercells, with Born charges found by perturbation theory with r²SCAN.", "The strongest bonds set the cubic forces' share, which says little of a loosely held atom.", "The carriers' medians are weighted by the heat that each mode carries, and that of the free path needn't be the product of the other two. These medians follow whichever modes still carry the heat, so more scattering can raise them.", "Branches are counted from the lowest at each wavevector.", "The phonons' mesh has 546 wavevectors, and a listed mode's share of the heat is that of all its equivalent wavevectors together. The modes nearest Γ also stand for the longer waves that the mesh misses, so their shares, and those of the lowest frequencies, depend on the mesh.", "Tunnelling between branches is in the conductivity, and is left out of the shares of the heat and of the medians.", "An element's sites are numbered in the order in which the structure lists them.", "Wavevectors q are in the reciprocal axes of the conventional cell.", "The values leave out spin–orbit coupling.", "The remaining notes are on the crystal's structure and ground state.", "The gap in r²SCAN+rVV10 is typically 20 to 30% too narrow, by our tests."], "caution": "Some of these results are doubtful; see the notes after them.", "values": {"conductivity_W_per_m_K": 2.2, "conductivity_by_axis_W_per_m_K": {"a": null, "b": 4.6, "c": null}, "isotopically_pure_conductivity_W_per_m_K": 2.2, "conductivity_in_100_nm_grains_W_per_m_K": 1.9, "frequency_below_which_heat_is_carried_in_100_nm_grains_cm-1": {"50%": 57, "90%": 436}, "percent_of_heat_by_the_lowest_three_branches_in_100_nm_grains": 56, "lattice_thermal_diffusivity_mm2_per_s": 0.99, "isochoric_heat_capacity_MJ_per_m3_K": 2.18, "heat_carriers": {"median_free_path_nm": 9.5, "median_speed_km_per_s": 2.2, "median_lifetime_ps": 3.8, "percent_of_heat_capacity_that_carries_half_the_heat": 2.0}, "frequency_below_which_heat_is_carried_cm-1": {"50%": 49, "90%": 403}, "percent_of_heat_by_frequency_cm-1": {"0 to 100": 74, "100 to 200": 8, "200 to 300": 3, "300 to 400": 4, "400 to 500": 4, "500 to 600": 3, "over 600": 3}, "percent_of_heat_by_branch": {"1": 22, "2": 21, "3": 20, "4": 6, "5": 2, "6": 2, "7 to 42": 28}, "modes_that_carry_the_most_heat": [{"branch": 2, "at": "q = (0, 1/13, 0)", "equivalent_wavevectors": 2, "frequency_cm-1": 16, "speed_km_per_s": 2.6, "lifetime_ps": 63, "percent_of_heat": 2.6}, {"branch": 3, "at": "q = (0, 0, 1/7)", "equivalent_wavevectors": 2, "frequency_cm-1": 17, "speed_km_per_s": 2.2, "lifetime_ps": 64, "percent_of_heat": 2.5}, {"branch": 1, "at": "q = (1/3, 1/13, 0)", "equivalent_wavevectors": 4, "frequency_cm-1": 16, "speed_km_per_s": 2.4, "lifetime_ps": 27, "percent_of_heat": 1.7}, {"branch": 1, "at": "q = (0, 1/13, 0)", "equivalent_wavevectors": 2, "frequency_cm-1": 9, "speed_km_per_s": 2.5, "lifetime_ps": 34, "percent_of_heat": 1.3}, {"branch": 3, "at": "q = (1/3, 0, −1/7)", "equivalent_wavevectors": 2, "frequency_cm-1": 18, "speed_km_per_s": 2.1, "lifetime_ps": 43, "percent_of_heat": 1.3}, {"branch": 3, "at": "q = (1/3, 0, 0)", "equivalent_wavevectors": 2, "frequency_cm-1": 17, "speed_km_per_s": 2.7, "lifetime_ps": 27, "percent_of_heat": 1.1}, {"branch": 3, "at": "q = (0, 1/13, 1/7)", "equivalent_wavevectors": 4, "frequency_cm-1": 37, "speed_km_per_s": 4.0, "lifetime_ps": 5.3, "percent_of_heat": 1.1}, {"branch": 2, "at": "q = (1/3, 0, 1/7)", "equivalent_wavevectors": 2, "frequency_cm-1": 19, "speed_km_per_s": 2.0, "lifetime_ps": 44, "percent_of_heat": 1.0}], "heat_capacity_weighted_anharmonic_linewidth_percent_of_frequency": 7.2, "cubic_forces_at_classical_thermal_displacements_percent_of_harmonic": 22, "four_phonon_percent_of_heat_carrying_phonons_scattering": 13, "tunnelling_percent_of_conductivity": 20}, "structure": {"cell": {"a": 19.33, "b": 4.161, "c": 6.302, "beta": 97.08}, "sites": [["Sr", "4i", 0.2437, 0, 0.2526], ["Sb", "4i", 0.0947, 0, 0.8582], ["Sb", "4i", 0.413, 0, 0.7183], ["O", "4i", 0.0986, 0, 0.1835], ["O", "4i", 0.1937, 0, 0.8608], ["O", "4i", 0.3163, 0, 0.605], ["O", "4i", 0.4044, 0, 0.0376]], "relaxed_in": "r²SCAN+rVV10", "starting_structure": "a guess, made by putting other elements into another crystal's structure, and relaxing or resizing it with learned potentials"}, "ground_state": {"method": "r²SCAN+rVV10", "program": "dft", "energy_above_hull_meV_per_atom": 6, "magnetic_order": "none"}, "notes_on_the_results": {"notes": ["The lowest value by direction isn't settled, since much of it is tunnelling between modes, which this method overestimates across weakly bound layers or chains. So only the highest counts as a value.", "The conductivity would be 14% higher without four-phonon scattering, and 5% lower in the relaxation-time approximation.", "Our own correction for the longest sound waves, which phono3py's mesh samples poorly, gives 7% of the conductivity.", "The grains' walls are taken to scatter every phonon. The conductivity in grains includes 0.42 W/(m K) of tunnelling, which was calculated again with the walls' scattering added to the modes' widths.", "Tunnelling isn't calculated again for the mean values without four-phonon scattering and with one isotope of each element, but is held at 0.42 W/(m K).", "By the fitted force constants, the lowest optical mode at Γ is 38 cm⁻¹, with 83% of its kinetic energy on Sb (47% on Sb1 and 36% on Sb2) and 14% on O; and the lowest mode of the waves that double the cell, at the zone-boundary point q = (1, 0, 0), is 9 cm⁻¹, moving the atoms mostly along c, with 59% of its kinetic energy on Sb (31% on Sb1 and 28% on Sb2), 25% on Sr and 16% on O. Under 40 cm⁻¹ the fit can be off by tens of cm⁻¹, and can hide a weak instability. A mode can be low because its atoms are heavy, so these shares needn't show which atom is held most loosely.", "At 600 K its phonons are strongly damped. Heat then also shifts their frequencies, which is left out, and can change the value by a third or more.", "In its harmonic spectrum, by frozen waves, a mode at Γ or on the zone's boundary is too soft, beside the calculation's noise, to be sure of its frequency or that it's real.", "The remaining notes are on the crystal's structure and ground state.", "Learned potentials relaxed some other structures of this formula and put them higher, and DFT didn't calculate them, so one may still be lower."]}, "run_times": {"this_property": ["Drawing of randomly displaced supercells: 2 s on 4 vCPUs (AMD EPYC).", "r²SCAN+rVV10 single point, 104 runs: from 6 s (56 atoms, 3 k-points) to 18 s (70 atoms, 6 k-points) on 16 vCPUs (AMD EPYC), summing to 18 min.", "r²SCAN DFPT permittivity and Born charges with their ground state (14 atoms, 36 k-points, further k-points of its own for the field's response): 19 s on 16 vCPUs (AMD EPYC).", "phono3py and FourPhonon, phonon Boltzmann transport with three-phonon scattering and randomly sampled four-phonon processes, after a fit of force constants to given forces (14 atoms, 546 three-phonon q-points): 6.6 min on 16 vCPUs (AMD EPYC).", "Together these used 6.8 vCPU-hours."]}}